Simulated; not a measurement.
{"formula": "CsScF4", "space_group": "Cmcm", "property": "electric field gradients and quadrupole couplings", "method": {"name": "r²SCAN", "program": "dft", "known_error": "In our tests on 74 crystals, 83 quadrupole couplings of various elements lay typically 10% from the measured ones, and within 25% four times in five, though small ones can be far off."}, "notes": ["The gradients are for atoms at rest. Vzz is the tensor's principal value of largest size. A coupling is the size of eQVzz/h, for the isotope's tabulated quadrupole moment Q (Stone, IAEA, INDC(NDS)-0833, 2021). A site's number counts its element's sites in the structure's order.", "The remaining notes are on the crystal's structure and ground state.", "The gap of a halide in r²SCAN is typically 25 to 35% too narrow, by our tests."], "caution": "The crystal's structure or ground state is in some doubt; see the notes after the results.", "values": {"sites": {"Cs": {"Vzz_1e21_V_per_m2": -7.27, "asymmetry": 0.32, "isotope": "133Cs", "quadrupole_coupling_size_MHz": 0.603, "highest_NQR_line_MHz": 0.128}, "Sc": {"Vzz_1e21_V_per_m2": -4.61, "asymmetry": 0.01, "Vzz_axis": "towards a neighbouring F", "isotope": "45Sc", "quadrupole_coupling_size_MHz": 24.5, "highest_NQR_line_MHz": 5.25}, "F1": {"Vzz_1e21_V_per_m2": 5.72, "asymmetry": 0.16}, "F2": {"Vzz_1e21_V_per_m2": 5.36, "asymmetry": 0.03}, "F3": {"Vzz_1e21_V_per_m2": 2.02, "asymmetry": 0.06}}}, "structure": {"cell": {"a": 4.115, "b": 13.929, "c": 8.119}, "sites": [["Cs", "4c", 0, 0.2714, 0.25], ["Sc", "4a", 0, 0, 0], ["F", "4b", 0, 0.5, 0], ["F", "4c", 0, 0.0231, 0.25], ["F", "8f", 0, 0.14, 0.537]], "relaxed_in": "r²SCAN", "starting_structure": "a calculated one, made by putting other elements into a structure from the Materials Project or the Crystallography Open Database and relaxing it with the learned potential PET-OMat"}, "ground_state": {"method": "r²SCAN", "program": "dft", "energy_above_hull_meV_per_atom": 9, "magnetic_order": "none"}, "notes_on_the_results": {"notes": ["Among the atoms of Sc, Vzz lies along 2 different directions.", "The remaining notes are on the crystal's structure and ground state.", "The crystal lies 9 meV per atom above another structure of this formula, one built by analogy with a form of CsVF₄, in space group Pmmn."]}, "run_times": {"this_property": ["r²SCAN single point with electric field gradients (12 atoms, 162 k-points): 19 s on 4 vCPUs (Intel Xeon)."]}}